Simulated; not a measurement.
{"formula": "ZrTiCu", "space_group": "I4mm", "property": "relaxed structure and formation energy", "method": {"name": "r²SCAN", "program": "dft", "known_error": "On alloys and other crystals with few anions or none in our tests, it missed measured formation enthalpies by 0.05 eV per atom and volumes by 1.5% on average. Its competing phases and elements may have used any of our builds. Put on one zero, their energies agreed within 0.13 meV per atom in nine of ten, but about one magnetic run in fifty ended in another state."}, "notes": ["A learned potential took the relaxation's first steps, and DFT finished it. No distortion of lower symmetry was looked for, except any that an order of spins or orbitals brings, so the crystal may be unstable against one.", "The hull is built from a list of measured and predicted phases of these elements, in the same method. Most of those were relaxed by a learned potential and then loosely by DFT, which in a few left the potential's cell as it was.", "In our tests the cohesive energies of 22 transition metals missed by 0.4 eV per atom on average, and a compound carries its elements' errors in proportion.", "The states at the Fermi level are averaged over about 0.1 eV.", "The formation energy is relative to ω-Zr (lower in r²SCAN than its usual form), ω-Ti (lower in r²SCAN than its usual form) and fcc Cu.", "The relaxed crystal is itself among the listed phases, one from the Materials Project."], "structure": {"cell": {"a": 3.075, "c": 10.921}, "sites": [["Zr", "2a", 0, 0, 0], ["Ti", "2a", 0, 0, 0.3135], ["Cu", "2a", 0, 0, 0.6794]], "relaxed_in": "r²SCAN", "before_relaxation": {"source": "a calculated one from the Materials Project", "space_group": "I4mm", "cell": {"a": 3.079, "c": 10.893}, "sites": [["Zr", "2a", 0, 0, 0], ["Ti", "2a", 0, 0, 0.3137], ["Cu", "2a", 0, 0, 0.6788]]}}, "values": {"formation_energy_eV_per_atom": -0.106, "energy_above_hull_meV_per_atom": 16, "cohesive_energy_eV_per_atom": 4.86, "band_gap_eV": 0.0, "states_at_fermi_level_per_eV_per_atom": 0.49, "unenhanced_sommerfeld_coefficient_mJ_per_K2_per_mol_of_atoms": 1.16, "density_g_per_cm3": 6.52, "volume_Å3_per_atom": 17.21, "magnetic_order": "none", "dimensions_of_bonding": 3, "is_polar": true, "nearest_neighbours_Å": {"Ti–Cu": 2.62, "Zr–Cu": 2.93}, "neighbours": {"Zr": "4 Cu at 2.93 Å, 5 Ti (4 at 2.98 and 1 at 3.42 Å) and 4 Zr at 3.08 Å", "Ti": "4 Cu at 2.62 Å, 5 Zr (4 at 2.98 and 1 at 3.42 Å) and 4 Ti at 3.08 Å", "Cu": "4 Ti at 2.62 Å, 4 Zr at 2.93 Å and 4 Cu at 3.08 Å"}, "lowest_mixture_of_other_formulas": [{"formula": "Ti2Cu", "space_group": "I4/mmm", "share_of_atoms": 0.5, "formation_energy_eV_per_atom": -0.117, "structure_is_from": "the Materials Project"}, {"formula": "Zr2Cu", "space_group": "I4/mmm", "share_of_atoms": 0.5, "formation_energy_eV_per_atom": -0.128, "structure_is_from": "the Materials Project"}], "energy_above_that_mixture_meV_per_atom": 16}, "notes_on_the_results": {"notes": ["Another structure of this formula, one from OQMD in space group P4/nmm, lies 7 meV per atom below the crystal. That structure has a formation energy of −0.113 eV per atom and 17.1 Å³ per atom, and is listed with 6 atoms in its primitive cell. On its own mesh of k-points, that structure's gap is zero in r²SCAN.", "No lower state came from starting with parallel or opposed spins."]}, "run_times": {"relaxation_and_ground_state": ["The learned potential PET-MAD, first guess at the structure, which DFT may not use (3 atoms): 14 s on 4 vCPUs (AMD EPYC).", "r²SCAN single point, 8 runs: from 4 s (3 atoms, 200 k-points, spin-polarised) to 15 s (6 atoms, 288 k-points, spin-polarised, light settings) on 4 vCPUs, summing to 67 s.", "r²SCAN relaxation, 2 runs (3 atoms, 5 steps): 20 s (800 k-points) and 63 s (4,096 k-points) on 4 vCPUs (Intel Xeon).", "r²SCAN single point with band energies (3 atoms, 972 k-points, bands at 346 k-points): 9 s on 4 vCPUs (AMD EPYC 9R45).", "Together these used 12 vCPU-minutes."]}}